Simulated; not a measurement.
{"formula": "Th11Ru12C18", "space_group": "I-43m", "property": "electric field gradients and quadrupole couplings", "method": {"name": "r²SCAN", "program": "dft", "known_error": "In our tests on 74 crystals, 83 quadrupole couplings of various elements lay typically 10% from the measured ones, and within 25% four times in five, though small ones can be far off."}, "notes": ["The gradients are for atoms at rest. Vzz is the tensor's principal value of largest size. A coupling is the size of eQVzz/h, for the isotope's tabulated quadrupole moment Q (Stone, IAEA, INDC(NDS)-0833, 2021). A site's number counts its element's sites in the structure's order.", "Spin–orbit coupling is left out, which can move the gradients at and beside Th. In our tests it moved some heavy elements' by next to nothing, and Bi's in Bi₂Se₃ by over half.", "We haven't compared a gradient at Th2 and Th3 with measurement, so the known error doesn't cover it."], "caution": "Some of these results are doubtful; see the notes after them.", "values": {"sites": {"Th1": {"Vzz_1e21_V_per_m2": 0.0}, "Th2": {"Vzz_1e21_V_per_m2": 6.07, "asymmetry": 0.0, "isotope": "229Th", "quadrupole_coupling_size_MHz": 456, "highest_NQR_line_MHz": 137}, "Th3": {"Vzz_1e21_V_per_m2": 14.3, "asymmetry": 0.0, "isotope": "229Th", "quadrupole_coupling_size_MHz": 1074, "highest_NQR_line_MHz": 322}, "Ru": {"Vzz_1e21_V_per_m2": -4.84, "asymmetry": 0.39, "Vzz_axis": "along ⟨111⟩", "isotope": "101Ru", "quadrupole_coupling_size_MHz": 53.8, "highest_NQR_line_MHz": 15.7}, "C1": {"Vzz_1e21_V_per_m2": -1.29, "asymmetry": 0.99}, "C2": {"Vzz_1e21_V_per_m2": 1.12, "asymmetry": 0.34}}}, "structure": {"cell": {"a": 10.8}, "sites": [["Th", "2a", 0, 0, 0], ["Th", "8c", 0.2028, 0.2028, 0.2028], ["Th", "12d", 0.25, 0.5, 0], ["Ru", "24g", 0.0847, 0.0847, 0.7168], ["C", "12e", 0.4346, 0, 0], ["C", "24g", 0.2387, 0.2387, 0.4518]], "relaxed_in": "r²SCAN", "starting_structure": "a measured one from the Crystallography Open Database"}, "ground_state": {"method": "r²SCAN", "program": "dft", "energy_above_hull_meV_per_atom": 0, "magnetic_order": "none"}, "notes_on_the_results": {"notes": ["By Löwdin's projections, Ru's d orbitals hold 7.10 electrons, and dxy + dx²−y² − (dxz + dyz)/2 − dz² is +0.10, with z along the axis of Vzz. These counts move charge from anions to cations, so they compare only between sites with like neighbours, and to about 0.03 electron. A positive imbalance makes Vzz more positive, but uneven p orbitals, which aren't counted, often outweigh it.", "At Th2, Th3, C1 and C2, a coarser mesh of k-points may change the gradient by up to a quarter, or by 0.04 × 10²¹ V/m² where it is small.", "Where the asymmetry is near 1, Vzz's sign and axis say little."]}, "run_times": {"this_property": ["r²SCAN single point with electric field gradients, 2 runs (41 atoms): 35 s (5×5×5 k-mesh) and 46 s (6×6×6 k-mesh) on 16 vCPUs (Intel Xeon).", "r²SCAN single point (41 atoms, 6×6×6 k-mesh): 65 s on 16 vCPUs (Intel Xeon).", "Together these used 39 vCPU-minutes."]}}